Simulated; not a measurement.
{"formula": "BeGeAs2", "space_group": "I-42d", "property": "Raman spectrum", "method": {"name": "harmonic modes at Γ, from force constants, Born charges and Raman tensors by perturbation theory in r²SCAN, with Placzek's formula for a powder's areas at 532 nm and 300 K, off resonance", "program": "The DFT code, with our own scripts for the modes, their symmetries and their areas", "known_error": "In our tests on 40 insulators, half of 110 measured Raman lines were met within 1.4%, and nine in ten within 7%; the line of largest area was the one that is measured strongest in 8 of 10 crystals (whose spectra we took from memory), and no efficiency was set against a measured one."}, "notes": ["Strongest means of largest area. Widths aren't calculated, and a narrow line may stand taller.", "Polar modes are given at their transverse frequencies, with only the Raman area that is scattered near those. Their longitudinal and oblique waves scatter at other frequencies, and are left out of the lines, the total and the shares.", "Stability away from Γ wasn't calculated."], "caution": "Some of these results are doubtful; see the notes after them.", "structure": {"cell": {"a": 5.399, "c": 10.85}, "sites": [["Be", "4a", 0, 0, 0], ["Ge", "4b", 0, 0, 0.5], ["As", "8d", 0.2217, 0.25, 0.125]], "relaxed_in": "r²SCAN", "starting_structure": "a calculated one from the Materials Project"}, "values": {"lines_allowed_by_symmetry": 13, "strongest_line_cm-1": 200, "strongest_line_percent_of_area": 28, "strongest_line_efficiency_1e-9_per_cm_per_sr": 7300, "total_efficiency_1e-9_per_cm_per_sr": 26000, "lines": [{"frequency_cm-1": 106, "symmetry": "E", "area_percent_of_strongest": "<1", "kinetic_energy_and_motion": "As 59%, Ge 40%"}, {"frequency_cm-1": 149, "symmetry": "B2", "area_percent_of_strongest": 21, "kinetic_energy_and_motion": "As 68%, Ge 25%"}, {"frequency_cm-1": 149, "symmetry": "E", "area_percent_of_strongest": 43, "kinetic_energy_and_motion": "As 85%"}, {"frequency_cm-1": 200, "symmetry": "A1", "area_percent_of_strongest": 100, "kinetic_energy_and_motion": "As 100%"}, {"frequency_cm-1": 274, "symmetry": "B2", "area_percent_of_strongest": 38, "kinetic_energy_and_motion": "As 56%, Ge 43%"}, {"frequency_cm-1": 276, "symmetry": "E", "area_percent_of_strongest": 24, "kinetic_energy_and_motion": "Ge 59%, As 40%"}, {"frequency_cm-1": 480, "symmetry": "E", "area_percent_of_strongest": 20, "kinetic_energy_and_motion": "Be 96%; stretches Be–As"}, {"frequency_cm-1": 516, "symmetry": "E", "area_percent_of_strongest": 81, "kinetic_energy_and_motion": "Be 91%; stretches Be–As"}, {"frequency_cm-1": 537, "symmetry": "B2", "area_percent_of_strongest": 17, "kinetic_energy_and_motion": "Be 89%; stretches Be–As"}, {"frequency_cm-1": 543, "symmetry": "B1", "area_percent_of_strongest": 2, "kinetic_energy_and_motion": "Be 96%; stretches Be–As"}], "other_lines_cm-1": [146, 264, 268], "optical_modes_by_where_symmetry_allows_them": {"Raman": "A1 + 3B1", "Raman and infrared": "3B2 + 6E", "neither Raman nor infrared": "2A2"}, "mean_electronic_permittivity": 11.16}, "ground_state": {"method": "r²SCAN", "program": "dft", "energy_above_hull_meV_per_atom": 0, "magnetic_order": "none"}, "notes_on_the_results": {"notes": ["Of the 13 lines, 10 are described in full. What is described has about 98% of the area, and takes in the 8 strongest.", "The line at 516 cm⁻¹ is 81% as strong as the strongest, so a small error could make them change places.", "With a least direct gap of only 1.37 eV in r²SCAN, the Raman strengths are rough, and in our test a gap of 1.2 eV gave ZnO the wrong strongest line. They grow fast as a gap narrows, so any error in the gap shows in them, and a laser of 2.33 eV that is near the real gap, or above it, gives other strengths, by resonance.", "The remaining notes are on the crystal's structure and ground state.", "At its size, the gap in r²SCAN is typically 20 to 40% too narrow, by our tests, and can be under half the real one."]}, "run_times": {"this_property": ["r²SCAN DFPT Γ-point phonons, permittivity and Born charges with their ground state (8 atoms, 147 k-points, 1,560-point k-mesh for the field's response in a reduced basis): 14 min on 16 vCPUs (AMD EPYC).", "r²SCAN DFPT Raman tensors and χ⁽²⁾ with their ground state (8 atoms, 5×5×5 k-mesh, 640-point k-mesh for the field's response in a reduced basis): 75 min on 16 vCPUs (Intel Xeon).", "Together these used 24 vCPU-hours."]}}